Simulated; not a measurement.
{"formula": "Ba3Nb6Si4O26", "space_group": "P-62m", "property": "Seebeck coefficient against doping and temperature", "of": {"carriers": "holes"}, "method": {"name": "Boltzmann equation at a constant relaxation time, on HSE06's bands with spin–orbit coupling, as our own script fitted them to its levels and r²SCAN's", "program": "The DFT code and BoltzTraP2 26.3.1", "known_error": "In our only tests with gaps over 1 eV in r²SCAN, on three oxides and TiCoSb, whose gaps reach 2.2 eV, it fell short of all 14 measured coefficients, typically by a third."}, "notes": ["BoltzTraP2 interpolated the bands from 97 k-points that symmetry leaves distinct, and misses further points near the edges by about 1 meV.", "Each mass is that of one parabolic band with as many holes and the same conductivity or Seebeck coefficient.", "The values without an axis are for grains of all orientations side by side.", "While one sign of carrier conducts, the coefficient depends on how the relaxation time changes with energy, and not on its length. The second set of values has scattering in proportion to the density of states, which in doped crystals missed measurements by more, nearly always falling short, and sometimes had the wrong sign.", "Doping only moves the Fermi level in the static crystal's bands, which is crude at 10²¹ per cm³. Phonon drag and polarons are left out, and whether the crystal can be so doped or so heated isn't calculated.", "The remaining notes are on the crystal's structure and ground state.", "The gap in r²SCAN is typically 20 to 30% too narrow, by our tests."], "caution": "Some of these results are doubtful; see the notes after them.", "values": {"net_doping_per_cm3": [1e+18, 1e+19, 1e+20, 1e+21], "seebeck_coefficient_microvolt_per_K": {"300 K": [786, 588, 389, 188], "600 K": [808, 610, 410, 206], "900 K": [820, 622, 423, 220]}, "seebeck_coefficient_with_scattering_by_density_of_states_microvolt_per_K": {"300 K": [784, 586, 387, 188], "600 K": [811, 613, 414, 211], "900 K": [827, 628, 429, 227]}, "seebeck_coefficient_by_axis_microvolt_per_K": {"a": {"300 K": [780, 582, 383, 183], "600 K": [811, 612, 414, 211], "900 K": [822, 624, 425, 223]}, "c": {"300 K": [788, 590, 391, 190], "600 K": [807, 608, 410, 205], "900 K": [820, 621, 422, 219]}}, "conductivity_over_relaxation_time_1e18_per_ohm_m_s": {"300 K": [0.0036, 0.036, 0.36, 3.6], "600 K": [0.0031, 0.031, 0.31, 3.0], "900 K": [0.0025, 0.025, 0.25, 2.4]}, "conductivity_over_relaxation_time_by_axis_1e18_per_ohm_m_s": {"a": {"300 K": [0.0014, 0.014, 0.14, 1.4], "600 K": [0.0012, 0.012, 0.12, 1.1], "900 K": [0.00098, 0.0098, 0.098, 0.94]}, "c": {"300 K": [0.0079, 0.079, 0.8, 8.1], "600 K": [0.0069, 0.069, 0.69, 6.7], "900 K": [0.0056, 0.056, 0.56, 5.3]}}, "fermi_level_below_the_valence_band_top_eV": {"300 K": [-0.19, -0.13, -0.07, 0.0], "600 K": [-0.41, -0.29, -0.17, -0.04], "900 K": [-0.64, -0.46, -0.28, -0.09]}, "conductivity_mass_in_electron_masses": {"300 K": [7.9, 7.9, 7.9, 7.8], "600 K": [9.1, 9.1, 9.1, 9.5], "900 K": [11, 11, 11, 12]}, "seebeck_mass_in_electron_masses": {"300 K": [9.7, 9.7, 9.6, 8.7], "600 K": [5.7, 5.7, 5.7, 5.1], "900 K": [4.2, 4.2, 4.2, 3.8]}, "highest_power_factor_over_relaxation_time_1e10_W_per_m_K2_s": {"300 K": 13, "600 K": 13, "900 K": 12}, "doping_at_that_power_factor_per_cm3": {"300 K": 1e+21, "600 K": 1e+21, "900 K": 1e+21}, "seebeck_coefficient_at_that_power_factor_microvolt_per_K": {"300 K": 188, "600 K": 206, "900 K": 220}, "gap_of_these_bands_eV": 3.87}, "structure": {"cell": {"a": 9.05, "c": 7.713}, "sites": [["Ba", "3f", 0.3978, 0, 0], ["Nb", "6i", 0.7619, 0, 0.2565], ["Si", "4h", "1/3", "2/3", 0.2924], ["O", "2d", "1/3", "2/3", 0.5], ["O", "3f", 0.7746, 0, 0], ["O", "3g", 0.7156, 0, 0.5], ["O", "6i", 0.1772, 0, 0.2703], ["O", "12l", 0.1837, 0.696, 0.2138]], "relaxed_in": "r²SCAN", "starting_structure": "a measured one from the Crystallography Open Database"}, "ground_state": {"method": "r²SCAN", "program": "dft", "energy_above_hull_meV_per_atom": 0, "magnetic_order": "none"}, "notes_on_the_results": {"notes": ["The holes are so heavy that they may hop rather than move in bands, which the calculation assumes.", "The bands are r²SCAN's, corrected by a fit to HSE06's own levels at 34 k-points. Near the edges the fit misses a point that is left out of it by about 2 meV, on average.", "The bands have a gap of 3.87 eV, against a gap of 2.92 eV in r²SCAN with spin–orbit coupling.", "Within 0.3 eV of their top, the valence bands have maxima at Γ (one valley, shared by 2 bands).", "The highest power factor is sought among the dopings of 10¹⁷ to 10²¹ per cm³ that give the coefficient the carriers' own sign, and leave the Fermi level within 0.5 eV of the gap. At 300, 600 and 900 K it is still rising at one of those limits."]}, "run_times": {"this_property": ["r²SCAN+SOC single point with band energies, 5 runs (39 atoms, 3×3×3 k-mesh): from 28 s (bands at 4 k-points) to 2.5 min (bands at 52 k-points) on 16 vCPUs (AMD EPYC), summing to 6.6 min.", "Gaussian-process model of a hybrid's correction to the bands, 3 runs: 2 s each on 4 vCPUs (AMD EPYC), summing to 6 s.", "HSE06+SOC single point with band energies, 5 runs (39 atoms, 12 k-points, bands at 6 k-points, light settings): 6.8 to 8.0 min each on 32 vCPUs (AMD EPYC), summing to 36 min.", "BoltzTraP2, band interpolation and Boltzmann transport (39 atoms, 60 bands, 97 irreducible k-points): 9 s on 4 vCPUs (AMD EPYC).", "BoltzTraP2, band interpolation and search for valleys (39 atoms, 60 bands, 97 irreducible k-points): 3 s on 4 vCPUs (AMD EPYC).", "Together these used 21 vCPU-hours."]}}